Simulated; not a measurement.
{"material": "amorphous SiO₂/largely crystalline HfO₂ with an oxide layer of 75% Sm and 25% Rb", "family": "dipole layers between amorphous silica and largely crystalline hafnia", "design": {"dopant": "Rb", "codopant": "Sm", "share": 75}, "added_cations_1e14_per_cm2": {"Rb": 1.81, "Sm": 5.44}, "method": "Learned potentials made this structure. NEP89 quenched the two films, and PET-MAD relaxed them, and then, with every mass set to 25 u, melted the middle of the stack at 5000 K, held it at 3200 K for 4.5 ps, cooled it to 1400 K in 9 ps and then to 100 K, and relaxed it. r²SCAN in our DFT code at 500 eV (PAW, Γ point, dipole correction) then relaxed it for up to 12 steps, towards 0.12 eV/Å. Atoms tagged 0 stayed where the potentials put them, and those tagged 2 moved as one body. The undoped stacks' and crystalline oxides' values were calculated beforehand in our DFT code, with the same PAW files. A threshold shift is the vacuum step of a blank, which is the same stack with a layer of HfO₂, less this stack's. The learned potential is poor for open 4f shells, so it melted Y in place of Sm, and only the DFT relaxation tells the two apart. There Sm is trivalent, with its 4f electrons held in the core, so their levels are left out of the gap.", "check_against_measurements": "This method missed its check: for six elements, differences between mean shifts were 0.32 V off, where 0.25 was allowed and predicting no change gives 0.44. That supports a large change's direction, and not its size. The other quantities are unchecked. No measured shift was compared for Rb. No measured shift was compared for Sm.", "limits": "There is no silicon channel, gate metal or fixed charge, and the layer was put at the interface by hand. The potentials have no explicit long-range electrostatics. PET-MAD's energies favour large dipoles more than r²SCAN's do, so it probably exaggerates differences between layers. The slab's free faces can set its gap. The melt's height is fixed by an assumed volume for each oxide, which the added thickness mostly repeats.", "note": "This is one small glass. Its step scatters from glass to glass by 0.6 to 1.2 V, depending on the layer, so only the mean of many is a prediction. A state's shares are as our DFT code divides it among the atoms, and another division would give other shares.", "caution": "Some of these results are doubtful; see the notes after them.", "zero_of_the_shifts": "The blank only adds HfO₂ to HfO₂, which should shift nothing, yet its vacuum step lies 0.26 ± 0.05 V from that of the stack with no layer, for an unknown cause. So the zero of these shifts is unsure by about that much, and those from the blank were mostly more negative than the measured ones.", "threshold_shift_of_all_cells_V": {"mean": -0.799, "standard_error": 0.088, "cells": 126, "mean_from_the_stack_with_no_layer": -0.53}, "r2SCAN": {"vacuum_step_hafnia_less_silica_eV": -1.702, "slab_gap_eV": 1.69, "highest_filled_state_shares": {"O": 0.95, "Si": 0.05, "Hf": 0.0, "Sm": 0.0, "Rb": 0.0}, "lowest_empty_state_shares": {"O": 0.4, "Si": 0.0, "Hf": 0.6, "Sm": 0.0, "Rb": 0.0}, "threshold_shift_V": -0.001, "largest_force_left_eV_per_angstrom": 0.157, "dopants": {"Rb": {"effective_coordination_number": 6.51, "oxygen_bond_angstrom": 3.043, "share_of_its_oxygens_on_Si": 0.92, "share_of_its_oxygens_on_Hf": 0.23}, "Sm": {"effective_coordination_number": 5.19, "oxygen_bond_angstrom": 2.311, "share_of_its_oxygens_on_Si": 0.64, "share_of_its_oxygens_on_Hf": 0.41}}, "Si_O_Si_bridges": 39, "oxygens_on_one_Si": 18, "O_O_bonds": 0}, "structure_from_the_learned_potentials": {"cell_angstrom": [10.5, 10.5, 29.0], "elements": "O O O O O Si Si Si Si O Si Si O O O O O O O O Si Si O O Si Si O O O O Si O O Si Si O O Si O O Si Si Si Si O Si O O O O O O Si Si O O O Si O O O O O Si O O O O O Si O O Hf O Hf Hf Hf Hf O O O O O O O O O O O Hf O O O O O O O O O O O O O O Hf Hf Hf O O O O O Hf Hf Hf O O O O O Hf Hf Hf Hf Hf Hf O Hf O Hf Hf O O O O O Hf Hf O O Hf O O O Sm O O Sm O Rb Sm O O Sm O Sm O O O O Sm Rb", "tags": "011010011110010011100101011000111100001111111011100001110000000000111001221111211121211221222121121212211212212121211212122122221122111121222112111111111111111111", "positions_angstrom": [[1.5, 6.109, 8.593], [9.686, 5.251, 9.138], [7.885, 1.673, 12.1], [9.453, 1.032, 5.266], [5.626, 2.969, 12.797], [4.208, 8.184, 6.271], [9.647, 2.476, 6.061], [0.19, 0.25, 12.634], [2.97, 9.283, 12.253], [3.929, 9.646, 10.994], [8.272, 4.576, 9.407], [3.072, 6.487, 8.459], [7.533, 4.379, 7.962], [0.906, 5.704, 15.823], [8.498, 3.562, 5.647], [2.8, 2.696, 7.585], [2.333, 1.572, 9.875], [3.024, 7.653, 12.482], [5.107, 7.923, 13.957], [9.347, 2.106, 7.624], [7.524, 4.675, 6.376], [10.331, 4.562, 16.232], [7.769, 8.031, 7.705], [4.036, 5.498, 13.982], [6.704, 9.218, 7.734], [0.03, 6.604, 8.884], [10.414, 1.583, 11.671], [3.265, 4.152, 5.501], [8.193, 6.123, 5.991], [9.105, 8.671, 5.465], [4.291, 6.763, 13.002], [7.448, 5.621, 13.184], [8.975, 0.579, 9.817], [6.273, 1.581, 12.346], [9.963, 10.041, 5.777], [0.976, 9.902, 5.258], [5.645, 8.907, 6.549], [2.952, 1.328, 8.45], [5.779, 0.885, 10.973], [6.564, 6.736, 15.911], [6.92, 6.242, 11.806], [4.02, 8.791, 14.91], [9.004, 1.849, 10.959], [6.574, 1.01, 15.133], [10.228, 7.65, 10.053], [2.338, 2.895, 6.028], [6.073, 0.543, 13.628], [5.298, 6.259, 11.851], [7.398, 5.514, 10.425], [3.351, 7.867, 7.624], [0.69, 3.065, 5.896], [9.98, 10.101, 7.399], [4.397, 5.188, 6.139], [4.972, 10.381, 9.974], [6.048, 9.285, 9.285], [7.389, 7.81, 11.946], [5.934, 4.643, 5.936], [2.359, 10.478, 5.873], [3.961, 5.355, 7.707], [3.424, 9.337, 5.451], [2.252, 0.192, 7.505], [2.692, 1.472, 5.278], [4.458, 0.77, 8.713], [8.807, 7.499, 6.598], [10.143, 7.243, 7.461], [4.354, 6.725, 5.524], [3.551, 6.556, 9.958], [9.416, 9.728, 12.513], [8.625, 3.169, 10.14], [9.003, 0.622, 8.181], [7.481, 0.161, 7.751], [3.446, 9.849, 13.766], [4.149, 4.854, 23.313], [5.299, 3.103, 23.738], [5.612, 10.34, 17.835], [2.886, 8.137, 19.506], [8.282, 6.377, 16.653], [0.488, 10.188, 18.37], [0.049, 3.113, 23.742], [4.852, 4.465, 18.987], [1.71, 6.538, 20.081], [2.031, 3.083, 20.065], [2.857, 3.11, 23.689], [8.981, 7.292, 18.335], [5.619, 4.854, 21.924], [6.379, 8.39, 18.279], [7.165, 4.953, 17.968], [5.618, 8.356, 21.922], [0.045, 10.112, 23.737], [7.958, 8.449, 19.601], [8.103, 10.11, 23.688], [8.145, 8.36, 21.73], [5.62, 1.357, 21.919], [4.742, 9.422, 16.187], [2.854, 10.107, 23.685], [9.796, 1.475, 18.043], [1.494, 8.454, 18.018], [2.898, 1.362, 21.73], [9.687, 3.143, 19.904], [2.896, 8.361, 21.725], [6.907, 10.255, 20.024], [5.296, 10.106, 23.735], [5.294, 6.604, 23.737], [4.377, 6.771, 20.132], [5.854, 3.112, 17.794], [1.484, 10.112, 22.212], [3.104, 1.121, 19.668], [8.147, 4.858, 21.732], [0.045, 6.609, 23.738], [7.154, 1.383, 17.981], [8.102, 6.613, 23.688], [2.83, 7.773, 15.333], [6.737, 3.106, 22.212], [8.352, 1.355, 19.579], [1.487, 3.113, 22.214], [9.128, 7.64, 15.356], [7.132, 6.517, 20.094], [8.149, 1.362, 21.731], [7.121, 3.162, 19.933], [8.106, 3.11, 23.689], [3.018, 5.02, 19.6], [4.146, 8.355, 23.31], [9.397, 8.359, 23.316], [8.41, 4.708, 19.603], [6.733, 6.606, 22.213], [9.4, 4.859, 23.316], [2.852, 6.611, 23.681], [4.152, 1.356, 23.313], [9.387, 9.947, 19.558], [0.664, 3.044, 18.432], [6.735, 10.108, 22.212], [0.368, 8.361, 21.926], [4.687, 1.731, 18.68], [1.83, 1.283, 18.136], [8.892, 4.785, 15.54], [2.189, 4.362, 17.875], [9.4, 1.362, 23.317], [5.583, 6.433, 18.571], [0.37, 1.365, 21.926], [2.898, 4.856, 21.728], [1.482, 6.61, 22.209], [10.487, 9.946, 16.481], [7.492, 2.36, 15.075], [0.368, 4.86, 21.924], [8.715, 8.892, 10.683], [0.39, 3.048, 16.2], [9.901, 4.716, 17.882], [7.407, 8.319, 14.254], [5.007, 4.087, 16.26], [2.867, 1.823, 15.017], [6.33, 4.291, 14.414], [7.558, 10.27, 15.553], [4.075, 9.83, 19.068], [0.739, 8.001, 15.97], [0.358, 0.818, 14.119], [3.192, 5.544, 16.092], [3.693, 6.745, 17.848], [1.494, 9.905, 12.095], [5.417, 1.348, 16.236], [1.759, 10.04, 20.11], [9.48, 1.225, 15.725], [3.374, 3.928, 10.765]]}, "structure_after_r2SCAN": {"cell_angstrom": [10.5, 10.5, 29.0], "elements": "O O O O O Si Si Si Si O Si Si O O O O O O O O Si Si O O Si Si O O O O Si O O Si Si O O Si O O Si Si Si Si O Si O O O O O O Si Si O O O Si O O O O O Si O O O O O Si O O Hf O Hf Hf Hf Hf O O O O O O O O O O O Hf O O O O O O O O O O O O O O Hf Hf Hf O O O O O Hf Hf Hf O O O O O Hf Hf Hf Hf Hf Hf O Hf O Hf Hf O O O O O Hf Hf O O Hf O O O Sm O O Sm O Rb Sm O O Sm O Sm O O O O Sm Rb", "tags": "011010011110010011100101011000111100001111111011100001110000000000111001221111211121211221222121121212211212212121211212122122221122111121222112111111111111111111", "positions_angstrom": [[1.5, 6.109, 8.593], [9.761, 5.077, 8.959], [7.921, 1.575, 12.077], [9.453, 1.032, 5.266], [5.631, 2.843, 12.649], [4.208, 8.184, 6.271], [9.647, 2.476, 6.061], [0.155, -0.125, 12.584], [2.979, 9.043, 12.134], [3.916, 9.554, 10.919], [8.37, 4.447, 9.364], [3.072, 6.487, 8.459], [7.533, 4.379, 7.962], [0.936, 5.563, 15.714], [8.498, 3.562, 5.647], [2.8, 2.696, 7.585], [2.336, 1.557, 9.869], [3.068, 7.424, 12.36], [5.209, 7.664, 13.771], [9.347, 2.106, 7.624], [7.524, 4.675, 6.376], [10.455, 4.341, 16.108], [7.769, 8.031, 7.705], [4.071, 5.254, 13.811], [6.704, 9.218, 7.734], [0.022, 6.491, 8.844], [10.425, 1.334, 11.796], [3.265, 4.152, 5.501], [8.193, 6.123, 5.991], [9.105, 8.671, 5.465], [4.329, 6.523, 12.847], [7.551, 5.82, 13.124], [9.044, 0.548, 9.798], [6.305, 1.462, 12.251], [9.963, 10.041, 5.777], [0.976, 9.902, 5.258], [5.645, 8.907, 6.549], [2.952, 1.328, 8.45], [5.853, 0.753, 10.884], [6.504, 6.32, 16.12], [6.943, 6.167, 11.673], [4.169, 8.561, 14.746], [9.089, 1.739, 10.99], [6.588, 0.844, 15.007], [10.144, 7.392, 10.101], [2.338, 2.895, 6.028], [6.071, 0.405, 13.502], [5.354, 5.905, 11.758], [7.522, 5.383, 10.386], [3.351, 7.867, 7.624], [0.69, 3.065, 5.896], [9.98, 10.101, 7.399], [4.397, 5.188, 6.139], [4.944, 10.312, 9.926], [6.032, 9.228, 9.24], [7.16, 7.777, 11.591], [5.934, 4.643, 5.936], [2.359, 10.478, 5.873], [3.961, 5.355, 7.707], [3.424, 9.337, 5.451], [2.252, 0.192, 7.505], [2.692, 1.472, 5.278], [4.458, 0.77, 8.713], [8.807, 7.499, 6.598], [10.143, 7.243, 7.461], [4.354, 6.725, 5.524], [3.63, 6.577, 9.908], [9.308, 9.45, 12.376], [8.76, 3.084, 10.178], [9.003, 0.622, 8.181], [7.481, 0.161, 7.751], [3.506, 9.61, 13.628], [4.447, 4.56, 23.14], [5.597, 2.809, 23.565], [5.833, 10.068, 17.66], [3.14, 7.855, 19.269], [8.395, 6.174, 16.435], [0.705, 9.915, 18.254], [0.347, 2.819, 23.569], [5.094, 4.209, 18.777], [1.966, 6.286, 19.914], [2.311, 2.791, 19.908], [3.155, 2.817, 23.516], [9.178, 7.078, 18.054], [5.918, 4.56, 21.751], [6.622, 8.164, 18.121], [7.416, 4.565, 17.787], [5.916, 8.062, 21.748], [0.344, 9.818, 23.564], [8.208, 8.172, 19.409], [8.402, 9.816, 23.514], [8.444, 8.066, 21.557], [5.918, 1.064, 21.746], [4.973, 9.162, 15.98], [3.152, 9.814, 23.511], [10.045, 1.245, 17.971], [1.744, 8.262, 17.753], [3.196, 1.069, 21.556], [9.959, 2.896, 19.792], [3.194, 8.068, 21.552], [7.167, 9.987, 19.856], [5.594, 9.813, 23.561], [5.592, 6.311, 23.563], [4.63, 6.501, 19.92], [6.048, 2.833, 17.572], [1.782, 9.819, 22.038], [3.348, 0.848, 19.478], [8.445, 4.565, 21.559], [0.343, 6.315, 23.565], [7.434, 1.111, 17.746], [8.4, 6.319, 23.514], [2.992, 7.555, 15.182], [7.036, 2.813, 22.039], [8.571, 1.08, 19.423], [1.786, 2.819, 22.04], [9.123, 7.426, 15.092], [7.406, 6.226, 19.884], [8.447, 1.068, 21.558], [7.374, 2.844, 19.807], [8.404, 2.816, 23.516], [3.304, 4.776, 19.459], [4.445, 8.062, 23.137], [9.695, 8.066, 23.142], [8.634, 4.399, 19.421], [7.032, 6.312, 22.04], [9.698, 4.565, 23.143], [3.151, 6.318, 23.507], [4.45, 1.062, 23.14], [9.641, 9.671, 19.476], [0.918, 2.802, 18.307], [7.033, 9.814, 22.039], [0.667, 8.068, 21.752], [4.992, 1.452, 18.616], [2.051, 1.017, 17.971], [9.012, 4.527, 15.399], [2.362, 4.162, 17.781], [9.699, 1.068, 23.143], [5.852, 6.143, 18.289], [0.668, 1.071, 21.752], [3.196, 4.562, 21.554], [1.781, 6.316, 22.036], [10.328, 9.644, 16.532], [7.462, 2.216, 14.977], [0.666, 4.567, 21.75], [8.582, 8.761, 10.326], [0.599, 2.857, 16.026], [10.08, 4.432, 17.752], [7.579, 8.321, 13.837], [5.095, 3.802, 16.11], [2.957, 1.786, 14.26], [6.404, 4.224, 14.275], [7.594, 10.117, 15.379], [4.301, 9.56, 18.86], [0.799, 7.937, 15.611], [0.395, 0.181, 14.137], [3.262, 5.33, 15.961], [3.917, 6.536, 17.698], [1.456, 9.575, 11.983], [5.462, 1.113, 16.144], [2.022, 9.751, 19.947], [9.501, 1.042, 15.729], [3.814, 3.892, 10.324]]}, "notes_on_the_results": {"known_limit": "Where our DFT code holds a lanthanide's 4f shell in the core, it uses pslibrary's PAW files with an added f projector. That projector was set by agreement with VASP, so a repeat in VASP isn't wholly independent. "}, "run_times": ["melt and quench of 2 cells with the learned potential PET-MAD, 64 runs (162 atoms): 2,104 to 6,999 s each on 4 vCPUs (AMD EPYC, Intel Xeon).", "r²SCAN relaxation in our DFT code, 127 runs (162 atoms): 196 to 1,359 s each on 16 vCPUs (AMD EPYC, Intel Xeon).", "HSE06 single point in our DFT code, 4 runs (162 atoms): 490 to 1,117 s each on 16 vCPUs (AMD EPYC, Intel Xeon)."]}